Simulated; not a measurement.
{"formula": "CaZr4(PO4)6", "space_group": "R-3", "property": "dielectric response", "method": {"name": "r²SCAN perturbation theory, at 0 K", "program": "dft", "known_error": "In our tests against measurements, in r²SCAN, electronic permittivities under 5, in transition metals' compounds, were typically 10% off (4 crystals), and static ones under 20 were 4% off (85, mostly measured at room temperature)."}, "notes": ["The indices and the reflectance, at normal incidence, hold well below the gap and above the vibrations, and the polarisability is by Clausius and Mossotti's relation. A single permittivity is a mean over directions, and the single index and the reflectance follow from the mean electronic permittivity. The principal indices are listed lowest first, and the birefringence is their spread.", "Tensors have x along a and y in the plane of a and b, and a Born tensor is that of the atom at its site's listed position, with a row for each direction of the field. An element's sites are numbered in the structure's order.", "The listed frequencies are harmonic, at Γ and transverse, with each degenerate set given once. Stability away from Γ wasn't calculated.", "The remaining notes are on the crystal's structure and ground state.", "The gap in r²SCAN is typically 20 to 30% too narrow, by our tests."], "structure": {"cell": {"a": 8.857, "c": 22.641}, "sites": [["Ca", "3a", 0, 0, 0], ["Zr", "6c", 0, 0, 0.1485], ["Zr", "6c", 0, 0, 0.3613], ["P", "18f", 0.0109, 0.293, 0.7469], ["O", "18f", 0.0086, 0.1964, 0.8036], ["O", "18f", 0.0131, 0.8302, 0.917], ["O", "18f", 0.0406, 0.2132, 0.4096], ["O", "18f", 0.042, 0.2088, 0.6932]], "relaxed_in": "r²SCAN", "starting_structure": "a calculated one from the Materials Project"}, "values": {"static_permittivity": 9.16, "electronic_permittivity": 2.87, "ionic_permittivity": 6.29, "refractive_index": 1.69, "principal_refractive_indices": [1.69, 1.695, 1.695], "birefringence": 0.005, "reflectance_below_the_gap": 0.066, "electronic_polarisability_Å3_per_formula_unit": 46.9, "static_permittivity_tensor": [[9.42, 0, 0], [0, 9.42, 0], [0, 0, 8.64]], "electronic_permittivity_tensor": [[2.87, 0, 0], [0, 2.87, 0], [0, 0, 2.86]], "born_charges_e": [{"site": "Ca", "mean": 2.55, "tensor": [[2.28, -0.08, 0], [0.08, 2.28, 0], [0, 0, 3.08]]}, {"site": "Zr1", "mean": 5.44, "tensor": [[5.24, -0.17, 0], [0.17, 5.24, 0], [0, 0, 5.84]]}, {"site": "Zr2", "mean": 5.54, "tensor": [[5.76, -0.24, 0], [0.24, 5.76, 0], [0, 0, 5.09]]}, {"site": "P", "mean": 4.27, "tensor": [[4.38, -0.05, 0.27], [-0.46, 4.48, -0.16], [0.87, 0.4, 3.95]]}, {"site": "O1", "mean": -2.08, "tensor": [[-1.4, 0.73, -0.77], [0.69, -2.4, 1.29], [-0.78, 1.21, -2.45]]}, {"site": "O2", "mean": -2.16, "tensor": [[-2.08, 1.14, -0.34], [1.13, -2.49, 0.53], [-0.44, 0.71, -1.92]]}, {"site": "O3", "mean": -2.12, "tensor": [[-1.49, 0.88, 0.32], [1.03, -3.41, -0.91], [0.55, -1.1, -1.47]]}, {"site": "O4", "mean": -1.98, "tensor": [[-1.46, 0.56, 0.62], [0.58, -2.22, -1.06], [0.51, -1.07, -2.27]]}], "infrared_active_frequencies_cm-1": [81, 116, 126, 145, 156, 162, 198, 207, 227, 240, 253, 274, 275, 303, 316, 323, 372, 417, 420, 437, 544, 561, 575, 576, 629, 649, 967, 1009, 1010, 1056, 1058, 1071, 1168, 1236], "permittivity_that_each_adds": [0.25, 0.24, 0.03, 0.05, 0.3, 0.05, 0.34, 0.4, 0.01, 0.01, 0.18, 1.05, 0.03, 0.65, 1.21, 0.4, 0.06, 0.01, 0.0, 0.0, 0.03, 0.0, 0.0, 0.01, 0.06, 0.0, 0.34, 0.09, 0.16, 0.22, 0.05, 0.03, 0.03, 0.01], "other_optical_frequencies_cm-1": [61, 78, 118, 119, 130, 158, 160, 170, 207, 227, 234, 260, 285, 292, 326, 364, 408, 417, 431, 435, 545, 564, 584, 593, 634, 664, 975, 1012, 1017, 1054, 1061, 1070, 1079, 1212], "highest_polar_longitudinal_frequency_cm-1": 1252}, "ground_state": {"method": "r²SCAN", "program": "dft", "energy_above_hull_meV_per_atom": 0, "magnetic_order": "none"}, "notes_on_the_results": {"notes": ["Of the 6.29 that the ions add to the mean permittivity, 1.21 comes from the vibration at 316 cm⁻¹ (kinetic energy 70% O and 23% Zr), 1.05 from that at 274 cm⁻¹ (59% O and 33% Zr) and 0.65 from that at 303 cm⁻¹ (42% O, 38% Zr and 16% Ca). The lowest vibration that adds 0.1 or more is at 81 cm⁻¹ (73% O and 17% Ca), and adds 0.25. The polar vibrations' mean frequency, weighted by what each adds and taken over inverse squares, is 216 cm⁻¹.", "The lowest optical vibration's kinetic energy is 87% O, and the highest one's 66% O and 34% P.", "The structure's symmetry forbids piezoelectricity."]}, "run_times": {"this_property": ["r²SCAN DFPT Γ-point phonons, permittivity and Born charges with their ground state (35 atoms, 25 k-points, further k-points of its own for the field's response): 88 s on 16 vCPUs (AMD EPYC)."]}}